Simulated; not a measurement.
{"material": "amorphous SiO₂/largely crystalline HfO₂ with an oxide layer of Po, at 3.6×10¹⁴ cations/cm²", "family": "thinner and thicker dipole layers between amorphous silica and largely crystalline hafnia", "design": {"dopant": "Po", "codopant": null, "share": 50, "cations": 4}, "added_cations_1e14_per_cm2": {"Po": 3.63}, "method": "Learned potentials made this structure. NEP89 quenched the two films, and PET-MAD relaxed them, and then, with every mass set to 25 u, melted the middle of the stack at 5000 K, held it at 3200 K for 4.5 ps, cooled it to 1400 K in 9 ps and then to 100 K, and relaxed it. r²SCAN at 500 eV (PAW, Γ point, dipole correction) then relaxed it for up to 12 steps, towards 0.12 eV/Å. Atoms tagged 0 stayed where the potentials put them, and those tagged 2 moved as one body. The undoped stacks' and crystalline oxides' values were calculated beforehand in the DFT code, with the same PAW files. A threshold shift is the vacuum step of a blank, which is the same stack with a layer of HfO₂, less this stack's. The blank's layer has as many cations as this one. What HSE06 adds to the blank is taken from a blank with eight. No cell was tested for whether bonds still join the silica to the hafnia.", "check_against_measurements": "At this dose the method failed its check. With La, Al and Y, mean shifts from the blank were 0.165 V off, where predicting no shift gives 0.166, though the three came out in the measured order. From the stack with no layer, which wasn't the check's zero, they were 0.05 V off. The measured values were interpolated or scaled from other doses, and the other elements and quantities are unchecked at this one. No measured shift was compared for Po.", "limits": "There is no silicon channel, gate metal or fixed charge, and the layer was put at the interface by hand. The potentials have no explicit long-range electrostatics. PET-MAD's energies favour large dipoles more than r²SCAN's do, so it probably exaggerates differences between layers. The slab's free faces can set its gap. The melt's height is fixed by an assumed volume for each oxide, which the added thickness mostly repeats.", "note": "This is one small glass. Its step scatters from glass to glass by 0.6 to 1.2 V, depending on the layer, so only the mean of many is a prediction. A state's shares are as the DFT code divides it among the atoms, and another division would give other shares.", "zero_of_the_shifts": "The blank only adds HfO₂ to HfO₂, which should shift nothing, yet its vacuum step lies 0.21 ± 0.05 V from that of the stack with no layer, for an unknown cause. So the zero of these shifts is unsure by about that much, and those from the blank were mostly more negative than the measured ones.", "threshold_shift_of_all_cells_V": {"mean": -0.795, "standard_error": 0.072, "cells": 125, "mean_from_the_stack_with_no_layer": -0.567}, "r2SCAN": {"vacuum_step_hafnia_less_silica_eV": -0.231, "slab_gap_eV": 3.029, "highest_filled_state_shares": {"O": 0.94, "Si": 0.0, "Hf": 0.06, "Po": 0.0}, "lowest_empty_state_shares": {"O": 0.48, "Si": 0.02, "Hf": 0.05, "Po": 0.45}, "threshold_shift_V": -1.76, "largest_force_left_eV_per_angstrom": 0.07, "dopants": {"Po": {"effective_coordination_number": 3.76, "oxygen_bond_angstrom": 2.091, "share_of_its_oxygens_on_Si": 0.36, "share_of_its_oxygens_on_Hf": 0.71}}, "Si_O_Si_bridges": 42, "oxygens_on_one_Si": 13, "O_O_bonds": 0}, "structure_from_the_learned_potentials": {"cell_angstrom": [10.5, 10.5, 28.0], "elements": "O O O Si O O O Si Si Si O O O O Si O O O O O O O O O O Si Si O O O Si Si O Si O O Si O O O Si Si Si O Si O O Si O O O O O O O O Si O Si O O Si Si O Si O Si Si O Si O O O Hf O O Hf O O Hf O O O Hf O O Hf Hf Hf O O Hf Hf O O O Hf Hf O O O O O O O Hf O Hf Hf Hf O O O O O O O Hf O O Hf O O Hf O Hf O O O Hf Hf O Hf O O O O O O O O Hf Hf O O O O Po Po O O O O O Po Po", "tags": "100111011010110110000010100110101110001000001010011100100010110000110111221221111112122221112211212222122111121212221111221121111111212112222121111111111111", "positions_angstrom": [[7.883, 9.847, 16.53], [8.244, 7.063, 5.178], [1.873, 1.411, 6.998], [3.719, 6.358, 11.395], [3.917, 7.825, 12.033], [2.576, 6.43, 10.173], [1.326, 9.439, 7.267], [6.818, 5.541, 11.061], [9.538, 2.613, 9.554], [7.905, 9.722, 8.474], [5.65, 3.145, 9.956], [9.821, 8.393, 6.457], [7.495, 6.53, 12.146], [0.674, 9.685, 14.021], [4.308, 3.884, 6.387], [2.366, 1.679, 10.961], [5.2, 5.815, 10.976], [9.495, 9.501, 8.804], [7.973, 9.884, 5.263], [5.726, 4.216, 5.664], [7.394, 2.097, 5.531], [3.8, 10.243, 7.492], [7.982, 2.205, 9.685], [7.485, 3.846, 7.58], [7.393, 5.731, 9.522], [7.238, 3.66, 5.967], [0.405, 1.994, 6.747], [10.193, 1.968, 10.854], [5.753, 9.547, 12.395], [1.698, 5.361, 7.734], [1.28, 9.164, 17.363], [2.68, 9.256, 8.114], [3.226, 3.925, 10.457], [3.158, 0.304, 10.68], [7.251, 4.032, 11.608], [7.784, 0.582, 7.593], [1.443, 4.853, 6.203], [3.001, 4.612, 5.692], [8.698, 7.91, 14.062], [8.394, 4.509, 5.189], [8.338, 4.94, 8.438], [3.43, 1.327, 7.387], [1.965, 6.646, 8.673], [0.536, 7.417, 8.73], [6.13, 10.413, 11.071], [4.382, 4.26, 7.991], [9.485, 4.243, 9.392], [0.031, 8.687, 7.859], [7.431, 8.528, 7.435], [2.371, 9.829, 9.632], [4.726, 0.163, 10.318], [8.914, 0.541, 13.558], [0.649, 3.451, 6.11], [0.347, 5.81, 5.4], [7.127, 9.786, 9.916], [4.195, 2.248, 6.3], [9.213, 5.822, 5.715], [9.158, 5.789, 7.342], [8.098, 6.436, 13.689], [9.852, 1.128, 5.867], [5.124, 7.696, 16.986], [2.511, 3.133, 11.731], [8.248, 0.815, 6.039], [3.086, 7.684, 8.054], [8.273, 8.459, 6.02], [10.147, 2.132, 8.142], [4.209, 9.177, 12.85], [4.228, 3.379, 9.331], [3.798, 1.894, 8.859], [6.913, 2.67, 10.782], [3.059, 10.204, 12.202], [6.662, 1.338, 11.658], [9.212, 0.782, 20.546], [5.288, 9.618, 21.247], [5.245, 9.292, 19.055], [4.014, 2.476, 22.444], [5.487, 5.939, 20.934], [2.699, 9.385, 18.411], [9.6, 7.596, 20.216], [3.453, 4.236, 18.459], [1.904, 4.432, 16.966], [10.112, 5.579, 18.559], [2.96, 5.576, 12.589], [2.908, 7.501, 22.19], [8.175, 9.477, 19.095], [1.12, 4.152, 20.751], [5.381, 2.405, 20.904], [7.842, 0.739, 22.082], [0.45, 6.148, 20.734], [10.471, 1.978, 18.718], [0.266, 9.759, 18.553], [6.887, 8.642, 17.832], [2.668, 4.154, 22.053], [3.468, 9.456, 22.639], [8.948, 3.804, 20.213], [7.211, 6.561, 19.917], [0.049, 2.35, 21.011], [3.882, 0.6, 18.386], [6.087, 7.887, 21.736], [6.936, 5.726, 22.431], [3.874, 4.059, 20.408], [6.402, 4.124, 20.527], [10.035, 3.76, 16.341], [8.802, 9.26, 22.044], [1.213, 8.096, 21.281], [1.022, 2.336, 17.027], [2.353, 2.257, 15.405], [3.218, 4.165, 14.802], [8.086, 5.186, 18.731], [8.063, 7.36, 21.605], [7.615, 6.826, 17.417], [9.21, 2.408, 22.563], [1.071, 1.57, 13.279], [1.537, 2.484, 22.616], [1.638, 5.91, 22.495], [1.192, 0.493, 21.075], [5.022, 2.428, 18.837], [9.298, 9.498, 15.069], [10.477, 8.662, 16.387], [7.208, 2.492, 15.268], [10.299, 9.589, 20.482], [3.941, 7.529, 20.532], [1.937, 7.556, 17.172], [6.082, 2.446, 17.015], [6.225, 10.296, 22.822], [5.795, 5.842, 16.36], [1.765, 0.048, 16.501], [7.579, 1.872, 18.126], [9.353, 5.334, 13.65], [3.656, 7.521, 18.465], [8.964, 0.597, 18.138], [1.387, 5.126, 14.559], [7.974, 4.052, 21.929], [4.509, 3.856, 16.58], [6.505, 0.677, 20.517], [2.369, 5.955, 19.146], [6.96, 4.361, 17.366], [6.735, 2.491, 22.412], [9.366, 5.785, 21.941], [3.891, 0.679, 20.568], [4.093, 5.767, 22.453], [2.272, 0.362, 14.554], [2.767, 0.875, 22.215], [2.593, 2.229, 18.302], [4.312, 5.754, 15.018], [9.833, 1.189, 16.104], [4.888, 5.739, 18.582], [0.803, 5.724, 12.722], [9.089, 2.697, 14.737], [3.42, 3.078, 13.064], [3.814, 9.5, 14.369], [7.045, 5.942, 14.775], [4.945, 0.787, 16.792], [1.034, 3.884, 11.929], [0.442, 5.899, 16.682], [10.452, 0.338, 12.205]]}, "structure_after_r2SCAN": {"cell_angstrom": [10.5, 10.5, 28.0], "elements": "O O O Si O O O Si Si Si O O O O Si O O O O O O O O O O Si Si O O O Si Si O Si O O Si O O O Si Si Si O Si O O Si O O O O O O O O Si O Si O O Si Si O Si O Si Si O Si O O O Hf O O Hf O O Hf O O O Hf O O Hf Hf Hf O O Hf Hf O O O Hf Hf O O O O O O O Hf O Hf Hf Hf O O O O O O O Hf O O Hf O O Hf O Hf O O O Hf Hf O Hf O O O O O O O O Hf Hf O O O O Po Po O O O O O Po Po", "tags": "100111011010110110000010100110101110001000001010011100100010110000110111221221111112122221112211212222122111121212221111221121111111212112222121111111111111", "positions_angstrom": [[8.182, 9.208, 16.409], [8.244, 7.063, 5.178], [1.873, 1.411, 6.998], [3.748, 6.264, 11.294], [4.04, 7.791, 11.72], [2.552, 6.339, 10.139], [1.326, 9.439, 7.267], [6.818, 5.464, 11.001], [9.542, 2.574, 9.569], [7.905, 9.722, 8.474], [5.671, 3.064, 9.924], [9.821, 8.393, 6.457], [7.505, 6.406, 12.104], [0.823, 9.237, 13.666], [4.308, 3.884, 6.387], [2.387, 1.574, 10.944], [5.207, 5.677, 10.868], [9.495, 9.501, 8.804], [7.973, 9.884, 5.263], [5.726, 4.216, 5.664], [7.394, 2.097, 5.531], [3.8, 10.243, 7.492], [7.988, 2.143, 9.652], [7.485, 3.846, 7.58], [7.391, 5.741, 9.482], [7.238, 3.66, 5.967], [0.405, 1.994, 6.747], [10.164, 1.855, 10.855], [5.879, 9.442, 12.351], [1.698, 5.361, 7.734], [1.537, 8.57, 17.153], [2.68, 9.256, 8.114], [3.237, 3.873, 10.428], [3.248, 0.246, 10.681], [7.271, 3.97, 11.546], [7.784, 0.582, 7.593], [1.443, 4.853, 6.203], [3.001, 4.612, 5.692], [8.88, 7.455, 13.971], [8.394, 4.509, 5.189], [8.338, 4.94, 8.438], [3.43, 1.327, 7.387], [1.965, 6.646, 8.673], [0.536, 7.417, 8.73], [6.203, 10.374, 11.073], [4.382, 4.26, 7.991], [9.46, 4.211, 9.408], [0.031, 8.687, 7.859], [7.431, 8.528, 7.435], [2.419, 9.784, 9.655], [4.806, 0.142, 10.299], [9.022, 0.089, 13.328], [0.649, 3.451, 6.11], [0.347, 5.81, 5.4], [7.176, 9.748, 9.918], [4.195, 2.248, 6.3], [9.213, 5.822, 5.715], [9.158, 5.789, 7.342], [8.213, 6.034, 13.554], [9.852, 1.128, 5.867], [5.415, 7.073, 16.82], [2.56, 3.036, 11.681], [8.248, 0.815, 6.039], [3.086, 7.684, 8.054], [8.273, 8.459, 6.02], [10.147, 2.132, 8.142], [4.359, 8.98, 12.738], [4.26, 3.363, 9.316], [3.798, 1.894, 8.859], [6.934, 2.605, 10.756], [3.239, 10.137, 12.213], [6.706, 1.296, 11.671], [9.482, 0.073, 20.36], [5.559, 8.909, 21.06], [5.499, 8.557, 18.877], [4.285, 1.767, 22.258], [5.758, 5.23, 20.748], [2.954, 8.778, 18.189], [9.872, 6.905, 20.033], [3.678, 3.616, 18.306], [2.117, 3.852, 16.789], [10.358, 4.854, 18.47], [3.043, 5.578, 12.548], [3.178, 6.792, 22.004], [8.416, 8.78, 18.96], [1.39, 3.443, 20.565], [5.652, 1.696, 20.718], [8.112, 0.03, 21.896], [0.72, 5.439, 20.548], [10.715, 1.288, 18.537], [0.481, 9.054, 18.338], [7.179, 7.941, 17.67], [2.938, 3.446, 21.867], [3.739, 8.747, 22.453], [9.203, 3.058, 20.03], [7.485, 5.838, 19.724], [0.32, 1.641, 20.825], [4.101, 0.01, 18.193], [6.357, 7.178, 21.549], [7.207, 5.017, 22.245], [4.144, 3.35, 20.222], [6.672, 3.415, 20.341], [10.206, 3.182, 16.194], [9.072, 8.551, 21.858], [1.484, 7.387, 21.095], [1.196, 1.759, 16.872], [2.529, 1.729, 15.24], [3.33, 3.708, 14.838], [8.336, 4.426, 18.577], [8.333, 6.651, 21.419], [7.921, 6.132, 17.247], [9.481, 1.7, 22.377], [1.062, 1.248, 13.247], [1.807, 1.776, 22.43], [1.908, 5.201, 22.309], [1.462, -0.216, 20.889], [5.285, 1.731, 18.649], [9.549, 9.035, 14.887], [10.799, 8.082, 16.072], [7.398, 1.871, 15.066], [10.569, 8.88, 20.296], [4.212, 6.82, 20.346], [2.167, 6.943, 17.026], [6.3, 1.787, 16.813], [6.496, 9.587, 22.635], [6.036, 5.209, 16.236], [1.958, -0.502, 16.327], [7.825, 1.218, 17.899], [9.458, 4.958, 13.386], [3.948, 6.932, 18.293], [9.174, -0.08, 18.024], [1.524, 4.818, 14.524], [8.244, 3.343, 21.743], [4.724, 3.216, 16.419], [6.775, -0.032, 20.331], [2.595, 5.312, 18.948], [7.184, 3.69, 17.18], [7.006, 1.782, 22.226], [9.637, 5.076, 21.755], [4.162, -0.03, 20.382], [4.363, 5.058, 22.267], [2.364, -0.095, 14.376], [3.037, 0.166, 22.028], [2.817, 1.63, 18.098], [4.449, 5.251, 15.008], [10.054, 0.602, 15.862], [5.126, 5.096, 18.377], [0.921, 5.56, 12.772], [9.276, 2.165, 14.598], [3.503, 2.938, 12.967], [3.914, 9.05, 14.259], [7.191, 5.421, 14.603], [5.164, 0.132, 16.595], [1.106, 3.767, 11.91], [0.674, 5.379, 16.656], [10.552, 0.089, 12.012]]}, "run_times": ["melt and quench of 2 cells with the learned potential PET-MAD, 64 runs (156 atoms): 1,996 to 5,693 s each on 4 vCPUs (AMD EPYC, Intel Xeon).", "r²SCAN relaxation, 128 runs (156 atoms): 351 to 2,498 s each on 16 vCPUs (AMD EPYC, Intel Xeon).", "HSE06 single point, 4 runs (156 atoms): 860 to 1,402 s each on 16 vCPUs (AMD EPYC, Intel Xeon)."]}